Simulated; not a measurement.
{"formula": "TaN", "space_group": "Fm-3m", "property": "lattice thermal conductivity", "of": {"temperature_K": 300}, "method": {"name": "harmonic phonons by finite displacements in r²SCAN", "program": "Our DFT code for the forces and phonopy 4.13 for the interpolation, with our own scripts for the force constants and sums", "known_error": "In our tests of r²SCAN, 11 of 136 crystals with a measured structure had an imaginary mode, and in 7 crystals whose lowest mode was at 20i to 73i cm⁻¹, VASP's lay within 9 cm⁻¹ of it."}, "notes": ["The electrons are smeared by 0.15 eV, which weakens any anomaly that comes from the Fermi surface.", "In a metal an imaginary mode can depend on the functional: in our test on a compound without moments, one of about 70i cm⁻¹ in r²SCAN was a real 75 in PBEsol.", "The k-points can move a metal's low modes far: in our tests a denser mesh raised one by half in one metal, and made a large imaginary one real in another.", "The values leave out spin–orbit coupling."], "structure": {"cell": {"a": 4.396}, "sites": [["Ta", "4a", 0, 0, 0], ["N", "4b", 0.5, 0.5, 0.5]], "relaxed_in": "r²SCAN", "starting_structure": "a calculated one from the Materials Project"}, "values": {"conductivity_W_per_m_K": null}, "ground_state": {"method": "r²SCAN", "program": "our DFT code", "energy_above_hull_meV_per_atom": 397, "magnetic_order": "none"}, "notes_on_the_results": {"notes": ["No conductivity was calculated, since the Boltzmann equation needs every phonon to be real.", "There are imaginary modes at 4 of the 8 wavevectors that were calculated. The lowest calculated mode is 313i cm⁻¹ at X. It has 67% of its kinetic energy on Ta and 33% on N, and moves the atoms mostly along the wavevector. N moves furthest. So the crystal, as calculated, would distort at 0 K.", "The remaining notes are on the crystal's structure and ground state.", "The crystal lies 397 meV per atom above another structure of this formula, a measured one (COD 2106407) in space group P-62m."]}, "run_times": {"this_property": ["Our DFT code, r²SCAN single point (2 atoms, 24×24×24 k-mesh): 8 s on 4 vCPUs (Intel Xeon).", "Our DFT code, r²SCAN single point, 11 runs: from 30 s (2 atoms, 24×24×24 k-mesh) to 93 s (8 atoms, 3,456 k-points) on 16 vCPUs, summing to 11 min.", "phonopy, phonon spectrum and thermal properties from given force constants (2 atoms): 2 s on 4 vCPUs (AMD EPYC).", "phonopy, phonon density of states from given force constants (2 atoms): 2 s on 4 vCPUs (AMD EPYC).", "Together these used 2.8 vCPU-hours."]}}